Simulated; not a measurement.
{"formula": "Ba3AgUS6", "space_group": "R-3c", "property": "lattice thermal conductivity", "of": {"temperature_K": 300}, "method": {"name": "the phonons' Boltzmann equation with three-phonon, four-phonon and isotope scattering but none by spins, and wave-like tunnelling between branches, on forces from r²SCAN+rVV10", "program": "The DFT code, phono3py 4.13 and FourPhonon 1.3, with our own scripts for the force constants", "known_error": "In our tests near 300 K, some in PBEsol, crystals that were too anharmonic for this method or had imaginary modes came out at 0.3 to 4 times the measured value."}, "notes": ["The crystal is taken as perfectly ordered, and any mixing of its elements on one kind of site, as in a solid solution, would usually lower the conductivity, and greatly if their masses differ widely.", "Wavevectors q are in the reciprocal axes of the conventional cell.", "The vibrations are calculated without spin–orbit coupling, which can shift them with such heavy atoms.", "The remaining notes are on the crystal's structure and ground state.", "A partly filled 5f shell has several states in r²SCAN, and a calculation can end in one that is up to 0.1 eV per atom above the lowest, with another gap and another ranking of the magnetic orders.", "The ground state's moments on uranium are the spins alone, without the orbital moments that spin–orbit coupling brings. The real moments on uranium, and their order, may be quite different, or they may vanish.", "r²SCAN puts the filled 5f levels of uranium too high and the empty ones too low, so the real gap may be much wider than r²SCAN's.", "With spin–orbit coupling a gap in r²SCAN+rVV10 is usually too narrow, so it needn't be nearer the real one than the gap without.", "r²SCAN+rVV10 can choose the wrong magnetic order, or give one to a crystal that really has none."], "caution": "Some of these results are doubtful; see the notes after them.", "structure": {"cell": {"a": 12.209, "c": 13.889}, "sites": [["Ag", "6a", 0, 0, 0.25], ["Ba", "18e", 0.374, 0, 0.25], ["U", "6b", 0, 0, 0], ["S", "36f", 0.0263, 0.1848, 0.3895]], "relaxed_in": "r²SCAN+rVV10", "starting_structure": "a calculated one from the Materials Project"}, "values": {"conductivity_W_per_m_K": null}, "ground_state": {"method": "r²SCAN+rVV10", "program": "dft", "energy_above_hull_meV_per_atom": 0, "magnetic_order": "antiferromagnetic"}, "notes_on_the_results": {"notes": ["The conductivity isn't settled, since at 300 K the calculated widths of its phonons are on average 33.3% of their frequencies, counting none as over 100%, and we trust this perturbation theory only up to 8%. Without four-phonon scattering, whose calculated rates are unsure once they are so high, the mean width would be 12.0%. The fitted force constants give no imaginary phonon.", "The solution itself came to 0.32 W/(m K), as a mean over directions. That and the figures below may be far off, and count as no values. In our tests, crystals that were too anharmonic mostly came out at 0.4 to 0.9 times their measured conductivities, but CuI at 4 times. The force constants were fitted to the forces in 32 randomly displaced supercells, with Born charges found by perturbation theory with PBEsol+U, on the crystal as relaxed in that, with a U of 4 eV on uranium.", "By direction, the solution came to 0.30 W/(m K) in the plane of a and b, and 0.36 along c.", "The forces are those of the antiferromagnetic state that was calculated, at 0 K. Its spins then have less symmetry than the crystal, so the fit averages the force constants over their domains, and misses the harmonic forces by 0.1%. Heat that the spins carry is left out, and so is their scattering of phonons. That scattering would lower the lattice's part, above all where the spins are disordered. In our test at 300 K, MnF₂, MnO and MnTe, and NiO and Fe₂O₃ with a U, came out at 0.7 to 1.4 times their measured conductivities, but Cr₂O₃ at 3.4 times.", "The heat capacity is 1.44 MJ/(m³ K). In displacements as large as classical thermal motion's, the cubic forces are 18% of the harmonic ones. The strongest bonds set that figure, which says little of a loosely held atom. Over all the modes, most of which carry little heat, the phonons' widths are on average 33.3% of their frequencies, and would be 12.0% without four-phonon scattering. Four-phonon collisions make 38% of the scattering of those that carry the heat.", "Half of the heat is carried by phonons below 86 cm⁻¹, and nine tenths below 303, in a spectrum that reaches 354 and whose widest gap runs from 220 to 263. Half is carried by free paths of over 0.63 nm, in modes that hold 6.3% of the heat capacity. Half is carried by phonons that are faster than 1.2 km/s, and half by those that live longer than 0.60 ps. These medians follow whichever modes still carry the heat, so more scattering can raise them.", "By frequency, in steps of 50 cm⁻¹ from zero, the shares of the heat are 34, 21, 10, 7, 0, 15 and 13%. By branch, counted from the lowest at each wavevector, the first 6 carry 4, 0, 0, 0, 7 and 7%, and the other 60 together 81%.", "These are the 8 modes with the largest shares of the heat on this mesh of 375 wavevectors, each with its number of equivalent wavevectors, its frequency, speed and lifetime, and their joint share: branch 1 at q = (1/5, 0, 0), ×6, 9 cm⁻¹, 1.3 km/s, 8.0 ps, 2.8%; branch 7 at q = (1/5, 1/5, 1/5), ×12, 46 cm⁻¹, 3.5 km/s, 0.67 ps, 2.2%; branch 7 at q = (1/5, 0, 0), ×6, 28 cm⁻¹, 3.5 km/s, 0.73 ps, 2.0%; branch 7 at q = (0, 1/5, 1/5), ×6, 31 cm⁻¹, 3.6 km/s, 0.81 ps, 1.8%; branch 7 at q = (1/5, 0, 1/5), ×6, 29 cm⁻¹, 3.3 km/s, 0.96 ps, 1.8%; branch 10 at q = (2/5, 1/5, 0), ×12, 65 cm⁻¹, 2.6 km/s, 1.0 ps, 1.7%; branch 7 at q = (0, 1/5, 2/5), ×6, 41 cm⁻¹, 3.1 km/s, 0.89 ps, 1.2%; branch 7 at q = (1/5, 1/5, 0), ×6, 46 cm⁻¹, 3.8 km/s, 0.51 ps, 1.1%. The modes nearest Γ also stand for the longer waves that the mesh misses, so their shares, and those of the lowest frequencies, depend on the mesh. The four-phonon rates are sampled at random, so the lifetime and share of a mode that is scattered mostly that way can be far off.", "It would be 44% higher without four-phonon scattering, the same with one isotope of each element, and the same by relaxation times. Tunnelling between modes gives 68% of it, or 0.22 W/(m K), which is left out of the shares of the heat above. In grains of 100 nm, whose walls scatter every phonon, it is 0.32 W/(m K), or 100% as much. That includes 0.22 W/(m K) of tunnelling, which was calculated again with the walls' scattering added to the modes' widths. Of the heat in those grains, tunnelling aside, half is carried below 87 cm⁻¹ and nine tenths below 303, and the lowest three branches carry 4%. With tunnelling, the conductivity within such a grain is 0.30 W/(m K) along a, 0.30 along b and 0.36 along c. Tunnelling isn't calculated again for the mean values without four-phonon scattering and with one isotope of each element, but is held at 0.22 W/(m K).", "By the fitted force constants, the lowest optical mode at Γ is 17 cm⁻¹, moving the atoms mostly perpendicular to c, with 99% of its kinetic energy on Ag; and the lowest mode of the waves that double the cell, at q = (0, 1/2, 1), is 15 cm⁻¹, moving the atoms mostly perpendicular to c, with 76% of its kinetic energy on Ag, 14% on Ba and 10% on S. Under 40 cm⁻¹ the fit can be off by tens of cm⁻¹, and can hide a weak instability. A mode can be low because its atoms are heavy, so these shares needn't show which atom is held most loosely.", "At 300 K its phonons are strongly damped. Heat then also shifts their frequencies, which is left out, and can change the value by a third or more.", "A separate calculation of its harmonic spectrum, by frozen waves, found no imaginary mode at its own wavevectors.", "The remaining notes are on the crystal's structure and ground state.", "The ground state's band edges weren't searched for again with spin–orbit coupling, so its gap with that may be too wide."]}, "run_times": {"this_property": ["Drawing of randomly displaced supercells: 3 s on 4 vCPUs (AMD EPYC).", "r²SCAN+rVV10 single point, 34 runs (spin-polarised): from 69 s (176 atoms, 1 k-point) to 4.4 min (132 atoms, 2×2×2 k-mesh) on 16 vCPUs (AMD EPYC), summing to 82 min.", "r²SCAN+rVV10 single point, 2 runs (220 atoms, 2×2×2 k-mesh, spin-polarised): 7.2 to 11 min each on 32 vCPUs (Intel Xeon).", "PBEsol+U single point, 3 runs (44 atoms, spin-polarised): from 44 s (12 k-points) to 2.1 min (45 k-points) on 16 vCPUs (AMD EPYC), summing to 3.6 min.", "PBEsol+U search for the lowest filling of the orbitals (44 atoms, 4 k-points, spin-polarised, light settings): 70 s on 4 vCPUs (AMD EPYC).", "PBEsol+U relaxation (44 atoms, 12 k-points, spin-polarised, 6 steps): 3.0 min on 16 vCPUs (AMD EPYC).", "PBEsol+U single point with band energies, 3 runs (44 atoms, 45 k-points, spin-polarised): from 3.2 min (bands at 11 k-points) to 5.1 min (bands at 63 k-points) on 16 vCPUs, summing to 13 min.", "PBEsol+U DFPT permittivity and Born charges with their ground state (44 atoms, 24 k-points, 144-point k-mesh for the field's response in a reduced basis, spin-polarised): 24 min on 32 vCPUs (AMD EPYC).", "phono3py and FourPhonon, phonon Boltzmann transport with three-phonon scattering and randomly sampled four-phonon processes, after a fit of force constants to given forces (22 atoms, 375 three-phonon q-points): 4.6 min on 16 vCPUs (AMD EPYC).", "Together these used 51 vCPU-hours."]}}